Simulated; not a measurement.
{"formula": "RbEu(SO4)2", "space_group": "C2/c", "property": "Mössbauer parameters", "of": {"nucleus": "151Eu"}, "method": {"name": "r²SCAN", "program": "dft", "known_error": "In our tests its isomer shifts missed 26 measured ones by 1.3 mm/s on average, of a range of 14."}, "notes": ["The parameters are for atoms at rest. Velocities are for the γ ray of 21.54 keV. The coupling is eQVzz, for the ground level's tabulated quadrupole moment Q of +903 mb (Stone, IAEA, INDC(NDS)-0833, 2021).", "The isomer shift is against EuF₃, from the density at the nucleus by a straight line that is fitted to the measured shifts of 26 sites. It spreads the shifts of Eu(II) about half as widely again as they are measured. For Eu(III) it has held only in oxides and a fluoride. Beside Cl and Br, r²SCAN left that ion partly divalent, and its shift 4 mm/s too low. We haven't compared this nucleus's calculated couplings with measured ones.", "Spin–orbit coupling is left out, which can move the gradients at and beside Eu. In our tests it moved some heavy elements' by next to nothing, and Bi's in Bi₂Se₃ by over half.", "The gradients are those of the magnetic state, whose order, uneven filling of the orbitals or slight distortion can give a site a gradient or an asymmetry that the structure's symmetry forbids.", "The remaining notes are on the crystal's structure and ground state.", "r²SCAN puts Eu's filled 4f levels too high, which narrows the gap of a compound of divalent Eu or closes it, and its volume can be 5% too small. It also binds trivalent Eu too weakly, by about 0.6 eV for each Eu atom beyond its usual error, in our test against measurement.", "Beside the open 4f shell of trivalent Ce, Eu or Yb, the gap in r²SCAN usually opens at the 4f levels, and was 4 to 8 times too narrow in our tests on five oxides.", "r²SCAN can choose the wrong magnetic order, or give one to a crystal that really has none."], "caution": "The crystal's structure or ground state is in some doubt; see the notes after the results.", "structure": {"cell": {"a": 13.48, "b": 5.395, "c": 9.569, "beta": 102.47}, "sites": [["Rb", "4c", 0.25, 0.25, 0], ["Eu", "4e", 0, 0.1733, 0.25], ["S", "8f", 0.0867, 0.2655, 0.612], ["O", "8f", 0.0221, 0.1959, 0.9092], ["O", "8f", 0.1061, 0.4928, 0.1848], ["O", "8f", 0.1169, 0.2792, 0.4724], ["O", "8f", 0.1443, 0.0654, 0.7017]], "relaxed_in": "r²SCAN", "starting_structure": "a calculated one from the Materials Project"}, "values": {"sites": {"Eu": {"isomer_shift_mm_per_s": 0.1, "quadrupole_coupling_mm_per_s": null}}}, "ground_state": {"method": "r²SCAN", "program": "dft", "energy_above_hull_meV_per_atom": 0, "magnetic_order": "ferromagnetic", "kind_of_order_is_decided_in_this_method": false}, "notes_on_the_results": {"notes": ["At Eu the calculation gives a quadrupole coupling eQVzz of +10.84 mm/s, from Vzz = +8.62 at 50° to its shortest bond (to O) and η = 0.15, with Vzz in 10²¹ V/m².", "No quadrupole coupling is given as a value, since the f shell isn't half full, and this calculation can't be relied on for which of its orbitals are filled.", "No hyperfine field is given, since in our tests at Eu and Gd its contact part was 3 to 8 times the whole measured field.", "The remaining notes are on the crystal's structure and ground state.", "Learned potentials relaxed some other structures of this formula and put them higher, and DFT didn't calculate them, so one may still be lower.", "Its Eu has a moment of about 6 μB, which marks it as trivalent, or nearly so. The real trivalent ion has no moment in its ground state, since its orbital moment, which is left out here, cancels its spin. r²SCAN also puts its one empty majority-spin 4f level at or just above the Fermi level, which closes any real gap or makes it far too narrow.", "The magnetic order is undecided, since the lowest states are too close to rank with confidence."]}, "run_times": {"this_property": ["r²SCAN single point with electric field gradients (24 atoms, 120 k-points, spin-polarised): 46 s on 16 vCPUs (AMD EPYC)."]}}